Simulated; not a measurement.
{"film": "amorphous In–Si oxide (In:Si = 5:1)", "defect": "an oxygen vacancy", "series": "Oxygen vacancies in amorphous In–Si oxide (In:Si = 5:1), from site to site", "method": "Plane-wave PAW DFT in our DFT code, at the one k-point (¼, ¼, ¼) and at the film's own fixed lattice. r²SCAN found the structures, with the middle of a smooth cutoff at 330 eV in the searches and then at 540 eV. HSE06, DD-PBE0 and HISS are single points at those structures, at 510 eV. DD-PBE0 has 1/ε∞ = 0.274 of exact exchange, by the film's calculated ε∞, and HISS is a double range-separated hybrid. An even number of electrons was relaxed without spin, and then tested for a lower magnetic state in r²SCAN, but in the hybrids only at saddles with a narrow gap. \"HSE06, relaxed\" is no single point, but has each structure converged again in HSE06. At each charge DFT relaxed starting structures about the site, and for a full shell that stayed there a learned potential proposed more. The lowest form at the site was taken, which needn't be the lowest in the cell. Where hops were searched, it then settled, step by step, into any lower minimum that it reaches with its electrons kept, either over less than 0.2 eV or, if that minimum is no hop away, by a way no higher than its lowest hop. Values are for the settled form unless they say otherwise. A vacancy lies at that O site of the perfect film which is left over when all O are matched to those by the least movement, so it can move while trapped electrons stay on some of the same metals. An ionised one often settles at another site, and its main level then includes that move. Annealing, which wasn't done, would let an ionised one find lower sites and the glass close up further about it, and so raise its levels. Where no other start held two electrons, some moved metals or an O by 1 to 3 Å to make room for them, and how fast such a form arises is unknown. A formation energy has the Fermi level at the conduction edge, counts O from ½O₂ and H from ½H₂ at rest, and has Kumagai and Oba's correction for a charge's images. A level (q/q′) is the Fermi level at which those charges tie. Levels are counted from the same method's conduction edge in the perfect cell, with its atoms at rest, so a negative one is in the gap and a positive one in the band. That edge is at Γ, from a 2×2×2 mesh. Electrons that spread over more than a quarter of the atoms are the band's, and give no value. Atoms' shares and charges, lengths and harmonic wavenumbers are r²SCAN's. A free energy adds the ideal gas and three modes for each atom that comes or goes, and no other change in the film's vibrations or edges. To see whether the glass itself had relaxed, each full shell's form was undone, with any missing O put back in the best of up to 25 holes. A form one hop away wasn't, and may include such a gain. It's the end of one of the lowest few hops, and others may end lower. A metal counts as bonded to O and to H within 2.65 and 2.45 Å for In and 2.15 and 1.95 Å for Si. A bond to O is broken or made if it passes that by 0.15 Å on both sides. Coordinates are in Å from the O, the vacant site, the H or the middle of two H.", "film's_making": "The film is modelled by 6 cubic and periodic cells of 155 atoms, with no surface and no hydrogen of their own. They're fully oxidised (In at +3, Si at +4), so no cation dopes them, and they have no carriers. A learned potential cooled each from a melt, at 30 K/ps from 1,900 to 700 K, at no pressure. Its cations began mixed at random, and cells so small can't show whether they would separate. r²SCAN relaxed the cells to zero pressure, though a cube keeps a shear stress, mostly of 1 to 2 GPa, and aged them: it put a vacancy (neutral, and +2) or a proton at each O, or a hydride beside each metal atom, relaxed, undid that and relaxed again, and kept forms that were over 0.04 eV lower with no O–O or metal–metal bond. A wider search can still find lower ones. A sputtered or ALD film isn't made so, and its structure may differ.", "known_errors": "A random sample of defects was repeated, across some tens of amorphous oxides of In or Sn with various other cations. At the same structures, 34 r²SCAN levels differed in VASP by 0.03 eV, and 70 formation energies by 0.05 (root mean squares; 2 and 4% of the gap). From each method's conduction edge, 136 levels lay on average 0.53 eV higher in r²SCAN than in the RPA with G₀W₀'s edge, and 0.38 higher in HSE06 (20 and 14% of G₀W₀'s gap). DD-PBE0's and HISS's differed from the RPA's by 2 and 4% of it (root mean squares), though their gaps are 19 and 23% wider. None of those was a one-electron level, or that of a hydroxyl's own search. The following tests are of the same methods in amorphous In–Ga–Zn oxides, and not in this film. At 34 sites r²SCAN's search was repeated with twice the effort and another seed. Of their 60 forms, 49 kept their energy within 0.05 eV. Seven came out lower, by up to 0.4 eV (about 30% of r²SCAN's gap), and four higher, by up to 0.75. Forms in five compositions were relaxed again in cells eight times as large, in r²SCAN at the lower cutoff and with no new search. Some bare vacancies then gave their electrons to the band, and fell by 0.4 to 1.5 eV (30% of r²SCAN's gap or more), so the small cell can hold forms that a film wouldn't. They were all three neutral ones whose filled level lay within 0.3 eV of the conduction edge, three of 13 from there to 0.7, and seven of nine at +1 within 0.6, but none of 13 deeper forms. With electrons kept at the defect, 39 levels moved by 0.05 eV (root mean square; 4% of that gap), and 81 formation energies by 0.06, but 20 others, in which more than five atoms move over 0.5 Å, by 0.18 (15%). Where the ionised vacancy barely stays at its site, how far it settles depends on the search. ", "lab_check": "Nothing that this method gives for defects in this film has been checked against measurements. Against six measured amorphous oxides with Sn or Mg, HSE06's gaps were on average 31% too narrow, and HISS's and DD-PBE0's 12 and 15% off (root mean squares). What follows is of the same method in oxides of In, Ga and Zn alone. We found no measured thermodynamic level or formation energy of this defect in an amorphous film, so those and their trends with composition are unchecked. In crystalline ZnO, each method makes the vacancy deep, with no stable +1 charge, as is observed. Its filled level's depth there was 32% (1.0 eV) less than its absorption peak's energy in HSE06, which misses our bar of 0.8 eV, and 9 to 11% less in DD-PBE0 and HISS. With no bar set, 53 neutral vacancies' filled levels in amorphous InGaZnO₄ were compared with the mean optical depths of states in two sorts of transistor, which were put down to vacancies only by comparison with DFT. On average HSE06's were 17 and 31% too shallow, DD-PBE0's 36 and 13% too deep, and HISS's within 15%. HSE06's gap of amorphous InGaZnO₄ is 21% under measured ones, and DD-PBE0's and HISS's are 8 to 9% over.", "cell": {"atoms": "In50 Si10 O95", "side_Å": 12.66, "film's_density_g/cm³": 6.14}, "site": "cell 4, site 66 (In3), an O that was chosen at random, apart from its cell's others", "that_O_in_the_perfect_film": {"its_metals_(and_how_many_O_each_has)": "In at 2.05 Å (6 O), In at 2.05 Å (6 O), In at 2.14 Å (6 O)", "Bader_charge_e": -1.27, "electron's_potential_energy_over_the_mean_at_O_eV": 0.76, "atoms_within_3.5_Å_xyz": "O 0.00 0.00 0.00; In 0.61 -0.79 1.78; In -0.30 -0.82 -1.85; In -1.44 1.46 0.64; O -1.61 -0.23 2.06; O -0.57 2.48 -0.86; O 1.92 -1.05 -1.99; O 2.38 -1.69 0.74; O -1.89 -2.12 -1.10; O -0.08 2.16 2.26; O 0.70 0.88 -3.04; O 2.15 0.82 2.32; Si 2.19 0.51 -2.38; O 0.09 -2.95 1.66; O -1.96 0.28 -2.76; O 2.65 1.65 -1.33"}, "cell's_gap_eV": {"r²SCAN": 1.21, "HSE06": 2.25, "DD-PBE0": 3.18, "HISS": 3.22, "HSE06, relaxed": 2.38}, "calculated_static_permittivity_in_the_correction": 13.7, "charges": [{"charge": "+2", "starting_structures": "29", "film's_change": {"furthest_move": "O by 0.77 Å", "move_over_0.5_Å": "3 O", "bonds_broken": "2 In–O", "bonds_made": "1 In–O"}, "atoms_within_3.5_Å_xyz": "O -0.31 1.75 -0.84; O -1.43 -0.23 1.81; In -0.41 -0.86 -2.12; In 0.67 -0.82 2.08; In -1.62 1.65 0.68; O -1.74 -1.71 -0.79; O 1.71 -1.07 -1.87; O 2.32 -1.57 0.79; O -0.16 2.23 2.25; Si 2.14 0.45 -2.36; O 0.67 0.81 -3.12; O 2.00 0.79 2.52; O 2.59 1.60 -1.32; O 0.12 -2.87 1.73", "formation_energy_eV": {"r²SCAN": 2.12, "HSE06": 2.32, "DD-PBE0": 3.16, "HISS": 3.48, "HSE06, relaxed": 2.44}, "of_which_the_images'_correction_in_r²SCAN_eV": 0.38, "to_add_for_a_free_energy_eV": {"for its O, against 0.2 bar of O₂": {"100 °C": -0.39}}}, {"charge": "+1", "starting_structures": "3, of which 3 gave electrons to the conduction band", "no_form": "r²SCAN found none here, and the hybrids weren't tried."}, {"charge": "0", "starting_structures": "26, of which 17 gave electrons to the conduction band", "no_form": "Its form gave its electrons to the conduction band at the full cutoff."}], "level_(+2/0)_from_the_conduction_edge_eV": "None is given: in r²SCAN the lowest form that held further electrons lost them when relaxed further, so there it's probably a shallow donor.", "note_on_the_runs": "A run of rough relaxations has up to four, with the time of all and the steps of the longest.", "run_times": ["rough r²SCAN relaxations of a search, in our DFT code, 21 runs (154 to 155 atoms): 63 to 1,649 s each on 4 vCPUs (AMD EPYC, Intel Xeon).", "relaxations with a learned potential, and not DFT, 2 runs (154 atoms): 8 s each on one shared H100.", "r²SCAN relaxation and single point, in our DFT code, 3 runs (154 to 155 atoms): 156 to 329 s each on 8 vCPUs (AMD EPYC, Intel Xeon).", "single points in HSE06, DD-PBE0, HISS, with the search for lower states, in our DFT code, 3 runs (154 to 155 atoms): 35 to 38 s each on one H100.", "HSE06 relaxation and single point, in our DFT code, 3 runs (154 to 155 atoms): 19 to 20 s each on one H100.", "the molecule O₂ in each method, in our DFT code (2 atoms): 195 s on 8 vCPUs (AMD EPYC).", "r²SCAN force constants by finite differences, in our DFT code (155 atoms): 249 s on 8 vCPUs (Intel Xeon).", "single points in r²SCAN, HSE06, DD-PBE0, HISS, with the search for lower states, in our DFT code (155 atoms): 109 s on one H100.", "single points in HSE06, with the search for lower states, in our DFT code (155 atoms): 34 s on one H100."]}